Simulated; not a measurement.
{"material": "amorphous Sn₀.₈Dy₀.₂O₁.₉ on GaN", "family": "amorphous insulators on GaN and silicon carbide", "design": {"channel": "GaN", "host": "Sn", "guest": "Dy", "share": 0.2, "nitrogen": 0}, "what": "one cell of amorphous Sn₀.₈Dy₀.₂O₁.₉", "formula": "Dy8Sn32O76", "method": "Quenched from the melt with the learned potential PET-MAD, which also gave the vibrations, and relaxed with its cell in r²SCAN (our DFT code). The gap with vibrations is from one snapshot, so its difference from the gap at rest is noisy. A gap is at Γ. It passes over one filled level for every 20 anions, and up to as many empty ones that are spread over fewer than ten atoms. The optical permittivity is from r²SCAN in VASP.", "check_against_measurements": {"summary": "Barriers for holes were compared with 18 photoemission values from three groups, mostly of simple oxides on GaN. A change of insulator within one group's values was 0.63 eV off, against 1.03 eV for predicting no change, but among the metal oxides alone it was hardly better than predicting no change. Barriers for electrons failed the same check (1.6 eV off, no better than no change), and oxynitrides, the interface's own dipole and the other properties are unchecked.", "properties": {"barrier for holes": {"bar": "missed, with an error in a change of 0.63 eV, where 0.5 was allowed and predicting no change gives 1.03", "least_change_taken_as_resolved": "0.65 eV"}}, "failed": {"barrier for electrons": "an error in a change of 1.63 eV, against a bar of 0.50 and 1.60 for predicting no change"}}, "known_limit": "Against 12 measured cases on GaN and SiC, ten of this method's conduction edges were within about 0.8 eV, as often high as low. MgO's was about 3 eV too low, and that of an oxide of Al and Ti 1.5 eV too high. So a change in the barrier for electrons between insulators was no better than predicting none. Where our DFT code holds a lanthanide's 4f shell in the core, it uses pslibrary's PAW files with an added f projector. That projector was set by agreement with VASP, so a repeat in VASP isn't wholly independent.", "caveats": ["The learned potential treated Dy as Y. DFT has Dy with its 4f shell in the core, so the edges leave out any 4f levels.", "By our own rule, a cell is partly crystallised if its cations' strongest Bragg peak is over half a perfect crystal's. Glassy ones have 0.15 to 0.4 of it, and some lie between.", "The hybrid's gaps of these glasses can miss those of real films by about 2 eV either way. Silica's is 9.9 eV against a measured 8.9 (Afanas'ev and Stesmans, 2000), and MgO's barriers on GaN are 2.3 eV for holes and 0.1 for electrons, against a measured 1.2 and 2.8 (Supardan and colleagues, 2019)."], "quench_ps": 13.8, "partly_crystallised": false, "density_g_cm3": 6.574, "optical_permittivity_zz": 3.943, "gap_ev": {"r2scan": 1.74, "hse06": 2.756, "dielectric_dependent_pbe0": 3.523, "dielectric_dependent_pbe0_with_vibrations": 3.409}, "cations": {"Dy": {"anions_around": 7.0, "median_bond_angstrom": 2.312}, "Sn": {"anions_around": 5.656, "median_bond_angstrom": 2.059}}, "largest_force_left_ev_angstrom": 0.029, "structure_from_learned_potential": {"lattice_angstrom": [[11.696, 0.0, 0.0], [0.0, 11.696, 0.0], [0.0, 0.0, 11.696]], "sites_fractional": [["Dy", 0.0358, 0.3269, 0.5192], ["O", 0.9116, 0.9963, 0.7075], ["O", 0.827, 0.9536, 0.2631], ["O", 0.564, 0.6218, 0.7462], ["O", 0.5349, 0.1468, 0.7647], ["O", 0.2192, 0.3576, 0.5762], ["Sn", 0.2984, 0.1958, 0.589], ["Dy", 0.9852, 0.8344, 0.6672], ["O", 0.1319, 0.1509, 0.5783], ["Sn", 0.7718, 0.9153, 0.1012], ["O", 0.5853, 0.0767, 0.4032], ["O", 0.0467, 0.823, 0.2977], ["Sn", 0.4542, 0.1681, 0.3521], ["Sn", 0.4184, 0.0122, 0.793], ["O", 0.8002, 0.0797, 0.0822], ["O", 0.0972, 0.8641, 0.8703], ["O", 0.8354, 0.6749, 0.3322], ["Sn", 0.6742, 0.6831, 0.4085], ["O", 0.4106, 0.4998, 0.5941], ["O", 0.1976, 0.6115, 0.9568], ["Sn", 0.3314, 0.9232, 0.4888], ["Dy", 0.703, 0.254, 0.7409], ["O", 0.2361, 0.0241, 0.0726], ["O", 0.9616, 0.1638, 0.4352], ["Dy", 0.713, 0.6175, 0.1557], ["Sn", 0.145, 0.029, 0.9218], ["O", 0.9843, 0.7418, 0.4974], ["O", 0.9907, 0.4899, 0.6091], ["O", 0.0938, 0.6879, 0.7259], ["O", 0.6043, 0.7469, 0.2622], ["O", 0.6349, 0.7072, 0.9651], ["O", 0.351, 0.2592, 0.2414], ["O", 0.4371, 0.0547, 0.2143], ["O", 0.5997, 0.9049, 0.0954], ["Sn", 0.3454, 0.1611, 0.0943], ["Sn", 0.2042, 0.4208, 0.9713], ["O", 0.1587, 0.9048, 0.5183], ["O", 0.706, 0.0443, 0.6108], ["O", 0.0192, 0.9612, 0.0708], ["Sn", 0.0991, 0.0523, 0.444], ["Sn", 0.8784, 0.1643, 0.9538], ["O", 0.8932, 0.4253, 0.4122], ["Sn", 0.9904, 0.803, 0.0081], ["O", 0.3132, 0.7491, 0.5181], ["O", 0.4142, 0.1095, 0.9445], ["O", 0.6505, 0.5185, 0.3453], ["Sn", 0.4534, 0.3983, 0.1886], ["Dy", 0.5437, 0.5277, 0.9267], ["O", 0.9426, 0.9569, 0.4883], ["O", 0.1119, 0.5812, 0.4189], ["Dy", 0.9061, 0.1367, 0.2394], ["Sn", 0.297, 0.4413, 0.7086], ["Sn", 0.7515, 0.3809, 0.3276], ["Sn", 0.4961, 0.8886, 0.2348], ["O", 0.7984, 0.543, 0.7692], ["Sn", 0.1497, 0.9257, 0.191], ["O", 0.123, 0.3501, 0.3472], ["O", 0.2287, 0.2566, 0.0078], ["Sn", 0.4563, 0.2651, 0.8728], ["Sn", 0.8775, 0.4121, 0.033], ["Sn", 0.4411, 0.682, 0.6261], ["O", 0.8533, 0.7607, 0.1184], ["Sn", 0.8896, 0.8381, 0.3714], ["O", 0.0257, 0.1346, 0.8838], ["O", 0.0325, 0.4585, 0.9847], ["O", 0.5546, 0.9221, 0.8565], ["O", 0.5565, 0.6207, 0.5134], ["O", 0.3487, 0.2738, 0.7343], ["O", 0.554, 0.5113, 0.1164], ["O", 0.7576, 0.1139, 0.8478], ["O", 0.3908, 0.8189, 0.1193], ["O", 0.2634, 0.875, 0.3191], ["O", 0.2443, 0.6474, 0.2665], ["O", 0.8111, 0.7791, 0.7334], ["O", 0.7703, 0.2211, 0.3168], ["O", 0.5193, 0.8443, 0.6247], ["Sn", 0.68, 0.5441, 0.649], ["O", 0.6395, 0.3963, 0.5734], ["O", 0.8322, 0.3214, 0.8936], ["Sn", 0.602, 0.9503, 0.5121], ["Sn", 0.2161, 0.4796, 0.3141], ["O", 0.3506, 0.843, 0.8572], ["O", 0.9512, 0.6711, 0.912], ["O", 0.4143, 0.6557, 0.9827], ["O", 0.5884, 0.3694, 0.8357], ["O", 0.2988, 0.09, 0.4283], ["O", 0.8087, 0.4553, 0.1836], ["O", 0.726, 0.8419, 0.4592], ["O", 0.8229, 0.8726, 0.9376], ["O", 0.3895, 0.4746, 0.3398], ["O", 0.2837, 0.4774, 0.1306], ["O", 0.4774, 0.88, 0.4045], ["O", 0.1568, 0.43, 0.8027], ["O", 0.322, 0.6265, 0.7387], ["Sn", 0.8716, 0.0951, 0.5751], ["Sn", 0.4922, 0.8111, 0.9703], ["O", 0.4706, 0.2884, 0.054], ["O", 0.8613, 0.2519, 0.6308], ["O", 0.152, 0.7824, 0.0896], ["O", 0.5575, 0.324, 0.3189], ["Sn", 0.2862, 0.6664, 0.0999], ["O", 0.7791, 0.6197, 0.537], ["Sn", 0.9369, 0.5775, 0.4731], ["Sn", 0.2198, 0.7304, 0.8316], ["Sn", 0.1655, 0.7457, 0.403], ["Dy", 0.0003, 0.5303, 0.7886], ["O", 0.3895, 0.0325, 0.6161], ["O", 0.4315, 0.2653, 0.4957], ["O", 0.3698, 0.4295, 0.8861], ["O", 0.091, 0.0624, 0.2763], ["Dy", 0.7326, 0.9481, 0.7807], ["O", 0.2493, 0.0477, 0.7915], ["O", 0.7671, 0.5442, 0.9887], ["Sn", 0.7839, 0.6855, 0.8763], ["Sn", 0.5026, 0.4264, 0.466], ["O", 0.9287, 0.2582, 0.0956]]}, "structure_after_r2scan": {"lattice_angstrom": [[11.374, -0.191, -0.052], [-0.191, 11.817, 0.295], [-0.052, 0.295, 11.877]], "sites_fractional": [["Dy", 0.0306, 0.3245, 0.5198], ["O", 0.9335, 0.9967, 0.7059], ["O", 0.8288, 0.9496, 0.2587], ["O", 0.5621, 0.6258, 0.7474], ["O", 0.5436, 0.1601, 0.7659], ["O", 0.2079, 0.3513, 0.5958], ["Sn", 0.295, 0.1973, 0.6106], ["Dy", 0.984, 0.8321, 0.6564], ["O", 0.1341, 0.1416, 0.5712], ["Sn", 0.7743, 0.916, 0.0978], ["O", 0.5803, 0.0956, 0.438], ["O", 0.0511, 0.8191, 0.2957], ["Sn", 0.4484, 0.1629, 0.3565], ["Sn", 0.4251, 0.0247, 0.7994], ["O", 0.8027, 0.0804, 0.0786], ["O", 0.0996, 0.8649, 0.8678], ["O", 0.8299, 0.675, 0.3284], ["Sn", 0.6688, 0.6773, 0.4033], ["O", 0.4032, 0.4982, 0.5942], ["O", 0.1924, 0.6134, 0.9538], ["Sn", 0.3475, 0.9199, 0.5091], ["Dy", 0.7129, 0.2673, 0.7399], ["O", 0.2438, 0.0219, 0.0671], ["O", 0.9699, 0.1598, 0.4282], ["Dy", 0.7098, 0.6235, 0.1535], ["Sn", 0.1414, 0.028, 0.9214], ["O", 0.9846, 0.738, 0.4951], ["O", 0.9901, 0.4846, 0.6147], ["O", 0.0883, 0.6907, 0.7271], ["O", 0.587, 0.7384, 0.2619], ["O", 0.6374, 0.7103, 0.9632], ["O", 0.3464, 0.2505, 0.2401], ["O", 0.4476, 0.0556, 0.2148], ["O", 0.5969, 0.8983, 0.0957], ["Sn", 0.3538, 0.1593, 0.0954], ["Sn", 0.2018, 0.4168, 0.9778], ["O", 0.169, 0.8979, 0.5074], ["O", 0.7217, 0.0226, 0.607], ["O", 0.0225, 0.9591, 0.0606], ["Sn", 0.1138, 0.0508, 0.4343], ["Sn", 0.8847, 0.1756, 0.9555], ["O", 0.8875, 0.4272, 0.4165], ["Sn", 0.9871, 0.8011, 0.0018], ["O", 0.3154, 0.7415, 0.5077], ["O", 0.4303, 0.1147, 0.9503], ["O", 0.6391, 0.5088, 0.3628], ["Sn", 0.448, 0.3951, 0.193], ["Dy", 0.5422, 0.5281, 0.9339], ["O", 0.9483, 0.952, 0.4851], ["O", 0.1123, 0.5817, 0.4165], ["Dy", 0.9039, 0.1358, 0.2399], ["Sn", 0.2913, 0.4406, 0.717], ["Sn", 0.7454, 0.3782, 0.3287], ["Sn", 0.4739, 0.8811, 0.2316], ["O", 0.7952, 0.5445, 0.7667], ["Sn", 0.1511, 0.9224, 0.1834], ["O", 0.12, 0.3494, 0.3505], ["O", 0.2311, 0.2554, 0.0154], ["Sn", 0.4661, 0.2718, 0.8778], ["Sn", 0.8688, 0.4163, 0.0367], ["Sn", 0.4342, 0.6769, 0.6249], ["O", 0.8521, 0.762, 0.1174], ["Sn", 0.8931, 0.835, 0.3705], ["O", 0.0351, 0.1485, 0.8892], ["O", 0.0313, 0.462, 0.9956], ["O", 0.5619, 0.9286, 0.8524], ["O", 0.555, 0.6281, 0.5203], ["O", 0.3564, 0.2816, 0.7423], ["O", 0.5469, 0.5162, 0.1226], ["O", 0.7721, 0.1238, 0.8411], ["O", 0.3832, 0.8183, 0.1037], ["O", 0.2795, 0.8678, 0.2954], ["O", 0.2492, 0.6456, 0.2604], ["O", 0.8073, 0.7852, 0.7325], ["O", 0.7717, 0.2224, 0.3143], ["O", 0.4917, 0.8515, 0.6111], ["Sn", 0.6704, 0.5451, 0.6497], ["O", 0.6295, 0.3952, 0.5865], ["O", 0.8434, 0.3337, 0.8904], ["Sn", 0.6139, 0.9458, 0.5034], ["Sn", 0.2102, 0.4827, 0.312], ["O", 0.3527, 0.8473, 0.8506], ["O", 0.9445, 0.6686, 0.9131], ["O", 0.4137, 0.6577, 0.9796], ["O", 0.5982, 0.3799, 0.8383], ["O", 0.3034, 0.0697, 0.4216], ["O", 0.8012, 0.4601, 0.1855], ["O", 0.7264, 0.8341, 0.4528], ["O", 0.8311, 0.8807, 0.9381], ["O", 0.3856, 0.4681, 0.3405], ["O", 0.2783, 0.4765, 0.1314], ["O", 0.4832, 0.89, 0.3988], ["O", 0.1502, 0.4251, 0.8128], ["O", 0.3133, 0.6261, 0.7375], ["Sn", 0.8859, 0.0902, 0.5714], ["Sn", 0.4955, 0.8133, 0.9669], ["O", 0.4773, 0.2958, 0.0576], ["O", 0.8647, 0.2444, 0.6194], ["O", 0.143, 0.776, 0.0899], ["O", 0.5542, 0.3186, 0.3217], ["Sn", 0.2809, 0.6655, 0.0934], ["O", 0.7775, 0.6157, 0.5362], ["Sn", 0.9368, 0.5746, 0.4787], ["Sn", 0.219, 0.7328, 0.83], ["Sn", 0.1774, 0.7448, 0.3938], ["Dy", 0.9962, 0.5281, 0.7919], ["O", 0.3814, 0.0413, 0.628], ["O", 0.4128, 0.2636, 0.4934], ["O", 0.3694, 0.4317, 0.8891], ["O", 0.0919, 0.0538, 0.269], ["Dy", 0.7476, 0.9566, 0.786], ["O", 0.2541, 0.0653, 0.7999], ["O", 0.7532, 0.5409, 0.9883], ["Sn", 0.7773, 0.6805, 0.8667], ["Sn", 0.4955, 0.4201, 0.47], ["O", 0.9211, 0.2642, 0.0981]]}, "run_times": ["r²SCAN and HSE06 on the channel's crystal in our DFT code (4 atoms): 11 s on 16 vCPUs (Intel Xeon).", "melt, quench and vibrations of the glass with PET-MAD, 6 runs (116 atoms): 2,142 to 3,039 s each on 4 vCPUs (AMD EPYC).", "r²SCAN relaxation of the glass in our DFT code, 6 runs (116 atoms): 229 to 1,131 s each on 16 vCPUs (AMD EPYC, Intel Xeon).", "levels of the glass in our DFT code, once with HSE06 and twice with dielectric-dependent PBE0, 6 runs (116 atoms): 370 to 496 s each on 16 vCPUs (AMD EPYC).", "melt and quench of the insulator on the channel with PET-MAD, 10 runs (293 atoms): 762 to 4,343 s each on 16 vCPUs (AMD EPYC, Intel Xeon).", "r²SCAN relaxation of the stack in our DFT code, 10 runs (383 atoms): 339 to 1,789 s each on 16 vCPUs (AMD EPYC, Intel Xeon)."]}